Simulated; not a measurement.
{"formula": "InNbF6", "space_group": "R-3m", "property": "orbital make-up of the electronic states", "method": {"name": "r²SCAN, with Löwdin's projections of the states", "program": "our DFT code", "known_error": "In our tests on 61 crystals, our DFT code and VASP agreed within 0.05 eV on a centre and 1 point on a share nine times in ten, but another choice of orbitals often changes a share by 10 to 60% of itself, and typically moves a centre by 0.1 eV, or by 0.3 for an early metal's d and 0.7 for a metal's p."}, "notes": ["Our DFT code projects the states on free atoms' orbitals, made orthogonal by Löwdin's method, and our own script averages over energy, so counts and shares are approximate.", "A shell's centre is the mean energy of the middle 80% of its filled states, over all its element's atoms, and its marks are the means around their 10% and 90% points. Its count includes its share of the bonds, so a formally empty shell has one too.", "What a shell has below the lowest energy that is counted, as in the 2s bands of N, O and F, is left out, so its count can be short.", "Energies are from the valence-band top, and states are counted down to −12 eV, or −17 for In 5s. A shell may have gaps between its marks, so its centre is a mean and needn't be a level. Weight in a distant band can pull a mark far out, and the centre too.", "The shares of the highest filled and the lowest empty state are means over any states that are degenerate with them. Those within 0.3 eV can differ, since a flatter band nearby can outweigh that state.", "The rest of the states lies in shells that aren't named, such as most elements' outer s, or in no orbital, as between the atoms. Most metals' empty p shells aren't projected on, so their neighbours' counts and shares take in part of that weight.", "These states are calculated without spin–orbit coupling, which would split In 5p.", "The remaining notes are on the crystal's structure and ground state.", "The gap of a halide in r²SCAN is typically 25 to 35% too narrow, by our tests."], "structure": {"cell": {"a": 5.564, "c": 15.487}, "sites": [["In", "3a", 0, 0, 0], ["Nb", "3b", 0, 0, 0.5], ["F", "18h", 0.1604, 0.8396, 0.4282]], "relaxed_in": "r²SCAN", "starting_structure": "a calculated one from the Alexandria database"}, "values": {"filled_shells": {"In 5s": {"electrons_per_atom": 1.9, "centre_eV": -0.44, "lower_mark_eV": -3.1, "upper_mark_eV": -0.1}, "In 5p": {"electrons_per_atom": 0.3, "centre_eV": -3.7, "lower_mark_eV": -5.2, "upper_mark_eV": -2.7}, "Nb 4d": {"electrons_per_atom": 2.2, "centre_eV": -4.85, "lower_mark_eV": -5.4, "upper_mark_eV": -4.4}, "F 2p": {"electrons_per_atom": 5.5, "centre_eV": -3.29, "lower_mark_eV": -5.0, "upper_mark_eV": -2.3}}, "shares_within_0.3_eV_of_the_valence_band_top_percent": {"In 5s": 83, "F 2p": 14, "Nb 4d": 1, "the rest": 1}, "shares_within_0.3_eV_of_the_conduction_band_bottom_percent": {"Nb 4d": 71, "F 2p": 23, "In 5p": 3, "the rest": 4}, "shares_of_the_highest_filled_state_percent": {"In 5s": 79, "F 2p": 20, "the rest": 1}, "shares_of_the_lowest_empty_state_percent": {"Nb 4d": 70, "F 2p": 19, "In 5p": 8, "the rest": 3}}, "ground_state": {"method": "r²SCAN", "program": "our DFT code", "energy_above_hull_meV_per_atom": 46, "magnetic_order": "none"}, "notes_on_the_results": {"notes": ["The remaining notes are on the crystal's structure and ground state.", "The crystal lies 46 meV per atom above another structure of this formula, one from our own calculations in space group P2/c."]}, "run_times": {"this_property": ["Our DFT code, r²SCAN single point with density of states (8 atoms, 6×6×6 k-mesh, 12×12×12 k-mesh for the density of states): 12 s on 16 vCPUs (Intel Xeon)."]}}